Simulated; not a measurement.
{"formula": "K2Na3AuO4", "space_group": "C2/m", "property": "spin–orbit splittings at the band edges", "method": {"name": "r²SCAN with spin–orbit coupling", "program": "dft", "known_error": "In our tests on 11 semiconductors with no atom heavier than tellurium, r²SCAN's split-off energies were typically 5% under the measured ones (in Carrier and Wei, arXiv:cond-mat/0403409), while its gaps are usually too narrow, and its spin splittings have had only one test against measurement (Sakano et al., arXiv:1205.3005)."}, "notes": ["The bands, and so the gap, were made self-consistent with spin–orbit coupling, with no atom moved.", "The crystal has an inversion, which with time reversal keeps every level twofold, so no band's spins are split.", "Coordinates of k are in the reciprocal axes of the conventional cell.", "The remaining notes are on the crystal's structure and ground state.", "In our tests on compounds of Rh, Ir, Pd, Pt or Au with oxygen or a halogen, the gap in r²SCAN was typically 30 to 50% narrower than HSE06's, which may itself be too wide."], "values": {"r²SCAN_gap_without_the_coupling_eV": 2.23, "r²SCAN_gap_with_the_coupling_eV": 2.18, "valence_top_at": "zone-boundary point k = (0, 1, 0.5)", "conduction_bottom_at": "Γ", "valence_spin_splitting_meV": 0, "valence_spin_splitting_coefficient_α_eV_Å": 0, "conduction_spin_splitting_meV": 0, "conduction_spin_splitting_coefficient_α_eV_Å": 0}, "structure": {"cell": {"a": 5.753, "b": 10.55, "c": 5.901, "beta": 112.65}, "sites": [["K", "4g", 0, 0.3163, 0], ["Na", "2a", 0, 0, 0], ["Na", "4h", 0, 0.1971, 0.5], ["Au", "2d", 0, 0.5, 0.5], ["O", "8j", 0.2438, 0.3651, 0.707]], "relaxed_in": "r²SCAN", "starting_structure": "a calculated one, made by putting other elements into a structure from the Materials Project or the Crystallography Open Database and relaxing it with the learned potential PET-OMat"}, "ground_state": {"method": "r²SCAN", "program": "dft", "energy_above_hull_meV_per_atom": 4, "magnetic_order": "none"}, "notes_on_the_results": {"notes": ["Without the coupling, neither edge is a threefold level that lies clear of the other bands, so no split-off energy is given."]}, "run_times": {"this_property": ["r²SCAN+SOC single point with band energies (10 atoms, 4×4×4 k-mesh, with a search for the band edges over many further k-points): 10 s on 16 vCPUs (AMD EPYC)."]}}